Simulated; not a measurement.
{"formula": "SrBi2Nb2O9", "space_group": "Cmc2_1", "property": "cell", "units": {"volume": "Å³ per atom", "a": "Å", "b": "Å", "c": "Å"}, "notes": ["A calculated cell leaves out zero-point and thermal expansion, unless its method names them.", "The starting structure is a calculated one from the Materials Project, with 28 atoms in the primitive cell.", "A method without structure_from relaxed the crystal itself. Its time sums all of its runs on this crystal, with any search of magnetic orders. A method with structure_from starts from that ground state, whose runs its time leaves out, and so does one with relaxed_again_from, which then relaxes the crystal by its own method. Runs on elements and free atoms, which many crystals share, are mostly left out too. Machines differ, so like runs' times can differ severalfold. K-points are counted before symmetry."], "calculated": {"the local density approximation": [{"method": "LDA", "program": "our DFT code", "values": {"volume": 13.19, "a": 24.559, "b": 5.486, "c": 5.482}, "vCPU_hours": 0.46, "longest_run": "Our DFT code, LDA single point with band energies (28 atoms, 36 k-points, bands at 47 k-points): 49 s on 16 vCPUs (Intel Xeon)"}], "GGAs": [{"method": "AM05", "program": "VASP 6.6.1", "values": {"volume": 13.9, "a": 25.056, "b": 5.562, "c": 5.587}}, {"method": "BLYP", "program": "our DFT code", "values": {"volume": 15.18, "a": 25.784, "b": 5.703, "c": 5.783}, "vCPU_hours": 0.36, "longest_run": "Our DFT code, BLYP single point (28 atoms, 100 k-points): 29 s on 4 vCPUs (AMD EPYC)"}, {"method": "PBE", "program": "VASP 6.6.1", "values": {"volume": 14.43, "a": 25.345, "b": 5.625, "c": 5.667}}, {"method": "PBE", "program": "our DFT code", "values": {"volume": 14.42, "a": 25.343, "b": 5.624, "c": 5.667}, "vCPU_hours": 0.21, "longest_run": "Our DFT code, PBE single point (28 atoms, 100 k-points): 27 s on 4 vCPUs (AMD EPYC)"}, {"method": "PBEsol", "program": "our DFT code", "values": {"volume": 13.67, "a": 24.869, "b": 5.543, "c": 5.554}, "vCPU_hours": 0.23, "longest_run": "Our DFT code, PBEsol single point (28 atoms, 100 k-points): 25 s on 4 vCPUs (AMD EPYC)"}, {"method": "PBEsol", "program": "VASP 6.6.1", "values": {"volume": 13.67, "a": 24.862, "b": 5.544, "c": 5.555}}, {"method": "revPBE", "program": "our DFT code", "values": {"volume": 14.99, "a": 25.594, "b": 5.69, "c": 5.764}, "vCPU_hours": 0.48, "longest_run": "Our DFT code, revPBE single point with band energies (28 atoms, 20 k-points, bands at 74 k-points): 62 s on 16 vCPUs (Intel Xeon)"}, {"method": "RPBE", "program": "our DFT code", "values": {"volume": 15.23, "a": 25.666, "b": 5.72, "c": 5.809}, "vCPU_hours": 0.47, "longest_run": "Our DFT code, RPBE relaxation (28 atoms, 36 k-points, 9 steps): 51 s on 16 vCPUs (Intel Xeon)"}], "GGAs with dispersion forces": [{"method": "BEEF-vdW", "program": "VASP 6.6.1", "values": {"volume": 14.61, "a": 25.349, "b": 5.655, "c": 5.708}}, {"method": "optB86b-vdW", "program": "VASP 6.6.1", "values": {"volume": 13.77, "a": 24.88, "b": 5.566, "c": 5.568}}, {"method": "optB88-vdW", "program": "VASP 6.6.1", "values": {"volume": 13.95, "a": 25.016, "b": 5.584, "c": 5.592}}, {"method": "PBE+D3", "program": "our DFT code", "values": {"volume": 13.82, "a": 24.898, "b": 5.569, "c": 5.581}, "vCPU_hours": 0.22, "longest_run": "Our DFT code, PBE+D3 single point (28 atoms, 100 k-points): 27 s on 4 vCPUs (AMD EPYC)"}, {"method": "rev-vdW-DF2", "program": "VASP 6.6.1", "values": {"volume": 13.84, "a": 24.94, "b": 5.571, "c": 5.577}}, {"method": "revPBE+D3", "program": "our DFT code", "values": {"volume": 13.7, "a": 24.764, "b": 5.563, "c": 5.568}, "vCPU_hours": 0.26, "longest_run": "Our DFT code, revPBE+D3 single point (28 atoms, 100 k-points): 29 s on 4 vCPUs (AMD EPYC)"}, {"method": "rVV10", "program": "VASP 6.6.1", "values": {"volume": 14.2, "a": 25.167, "b": 5.614, "c": 5.629}}, {"method": "vdW-DF-cx", "program": "VASP 6.6.1", "values": {"volume": 13.59, "a": 24.747, "b": 5.548, "c": 5.544}}, {"method": "vdW-DF2", "program": "VASP 6.6.1", "values": {"volume": 15.04, "a": 25.71, "b": 5.702, "c": 5.747}}, {"method": "vdW-DF3-opt2", "program": "VASP 6.6.1", "values": {"volume": 13.75, "a": 24.884, "b": 5.562, "c": 5.565}}], "meta-GGAs": [{"method": "LAK", "program": "VASP 6.6.1", "values": {"volume": 14.44, "a": 25.197, "b": 5.637, "c": 5.694}}, {"method": "MS2", "program": "VASP 6.6.1", "values": {"volume": 13.8, "a": 24.904, "b": 5.563, "c": 5.578}}, {"method": "revTPSS", "program": "VASP 6.6.1", "values": {"volume": 13.81, "a": 24.857, "b": 5.579, "c": 5.578}}, {"method": "r²SCAN", "program": "our DFT code", "values": {"volume": 13.9, "a": 24.981, "b": 5.573, "c": 5.591}, "vCPU_hours": 0.52, "longest_run": "Our DFT code, r²SCAN single point (28 atoms, 100 k-points): 50 s on 16 vCPUs (Intel Xeon)"}, {"method": "r²SCAN", "program": "VASP 6.6.1", "values": {"volume": 13.9, "a": 24.984, "b": 5.573, "c": 5.59}}, {"method": "r²SCAN", "program": "ABINIT 10.8.3", "values": {"volume": 13.89, "a": 24.989, "b": 5.571, "c": 5.587}}, {"method": "r²SCAN+D3", "program": "our DFT code", "values": {"volume": 13.64, "a": 24.786, "b": 5.549, "c": 5.555}, "vCPU_hours": 0.3, "longest_run": "Our DFT code, r²SCAN+D3 single point (28 atoms, 36 k-points, spin-polarised): 27 s on 4 vCPUs (AMD EPYC)"}, {"method": "r²SCAN+D4", "program": "our DFT code", "values": {"volume": 13.71, "a": 24.842, "b": 5.554, "c": 5.564}, "vCPU_hours": 0.33, "longest_run": "Our DFT code, r²SCAN+D4 single point (28 atoms, 36 k-points, spin-polarised): 28 s on 4 vCPUs (AMD EPYC)"}, {"method": "r²SCAN+rVV10", "program": "our DFT code", "values": {"volume": 13.59, "a": 24.743, "b": 5.546, "c": 5.546}, "vCPU_hours": 0.67, "longest_run": "Our DFT code, r²SCAN+rVV10 single point with band energies (28 atoms, 36 k-points, bands at 10 k-points): 61 s on 16 vCPUs (Intel Xeon)"}, {"method": "SCAN", "program": "VASP 6.6.1", "values": {"volume": 13.74, "a": 24.898, "b": 5.551, "c": 5.568}}], "hybrid functionals": [{"method": "B3LYP", "program": "our DFT code", "values": {"volume": 14.62, "a": 25.487, "b": 5.632, "c": 5.702}, "vCPU_hours": 1.7, "longest_run": "Our DFT code, B3LYP relaxation (28 atoms, 20 k-points, 9 steps): 2.3 min on 16 vCPUs (Intel Xeon)"}, {"method": "HSE06", "program": "our DFT code", "values": {"volume": 13.97, "a": 25.08, "b": 5.565, "c": 5.605}, "vCPU_hours": 2.5, "longest_run": "Our DFT code, HSE06 relaxation (28 atoms, 20 k-points, 10 steps): 4.0 min on 16 vCPUs (Intel Xeon)"}, {"method": "HSE06", "program": "VASP 6.6.1", "values": {"volume": 14.03, "a": 25.106, "b": 5.568, "c": 5.621}}, {"method": "HSE06+D3", "program": "our DFT code", "values": {"volume": 13.28, "a": 24.571, "b": 5.5, "c": 5.504}, "vCPU_hours": 1.3, "longest_run": "Our DFT code, HSE06 single point (28 atoms, 36 k-points): 1.7 min on 16 vCPUs (Intel Xeon)"}, {"method": "HSEsol", "program": "our DFT code", "values": {"volume": 13.46, "a": 24.762, "b": 5.509, "c": 5.526}, "vCPU_hours": 6.3, "longest_run": "Our DFT code, HSEsol relaxation (28 atoms, 20 k-points, 11 steps): 18 min on 16 vCPUs (Intel Xeon)"}, {"method": "PBE0", "program": "our DFT code", "values": {"volume": 13.95, "a": 25.065, "b": 5.564, "c": 5.603}, "vCPU_hours": 2.3, "longest_run": "Our DFT code, PBE0 relaxation (28 atoms, 20 k-points, 10 steps): 4.4 min on 16 vCPUs (Intel Xeon)"}, {"method": "r²SCAN0", "program": "our DFT code", "values": {"volume": 13.68, "a": 24.85, "b": 5.54, "c": 5.566}, "vCPU_hours": 1.9, "longest_run": "Our DFT code, r²SCAN0 relaxation (28 atoms, 20 k-points, 9 steps): 2.7 min on 16 vCPUs (AMD EPYC)"}, {"method": "r²SCANh", "program": "our DFT code", "values": {"volume": 13.81, "a": 24.929, "b": 5.559, "c": 5.58}, "vCPU_hours": 1.2, "longest_run": "Our DFT code, r²SCANh relaxation (28 atoms, 20 k-points, 8 steps): 88 s on 16 vCPUs (AMD EPYC)"}]}, "without_a_value": [{"methods": ["r²SCAN-L in VASP"], "why": "Our set-up doesn't run it."}, {"methods": ["OFR2 in VASP"], "why": "Our set-up doesn't run it."}]}